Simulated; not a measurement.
{"formula": "La2RuZn6", "space_group": "C2/m", "property": "electric field gradients and quadrupole couplings", "method": {"name": "r²SCAN", "program": "dft", "known_error": "In our tests on 74 crystals, 83 quadrupole couplings of various elements lay typically 10% from the measured ones, and within 25% four times in five, though small ones can be far off."}, "notes": ["The gradients are for atoms at rest. Vzz is the tensor's principal value of largest size. A coupling is the size of eQVzz/h, for the isotope's tabulated quadrupole moment Q (Stone, IAEA, INDC(NDS)-0833, 2021). A site's number counts its element's sites in the structure's order."], "caution": "Some of these results are doubtful; see the notes after them.", "structure": {"cell": {"a": 10.308, "b": 6.394, "c": 5.361, "beta": 99.26}, "sites": [["La", "4i", 0.3017, 0, 0.17], ["Ru", "2a", 0, 0, 0], ["Zn", "4i", 0.1277, 0, 0.6247], ["Zn", "8j", 0.0758, 0.2995, 0.2984]], "relaxed_in": "r²SCAN", "starting_structure": "a calculated one from the Alexandria database"}, "values": {"sites": {"La": {"Vzz_1e21_V_per_m2": -8.17, "asymmetry": 0.66, "Vzz_axis": "along a", "isotope": "139La", "quadrupole_coupling_size_MHz": 40.7, "highest_NQR_line_MHz": 8.32}, "Ru": {"Vzz_1e21_V_per_m2": 5.58, "asymmetry": 0.11, "isotope": "101Ru", "quadrupole_coupling_size_MHz": 62.1, "highest_NQR_line_MHz": 18.6}, "Zn1": {"Vzz_1e21_V_per_m2": -3.78, "asymmetry": 0.85, "isotope": "67Zn", "quadrupole_coupling_size_MHz": 11.1, "highest_NQR_line_MHz": 3.02}, "Zn2": {"Vzz_1e21_V_per_m2": -5.9, "asymmetry": 0.32, "isotope": "67Zn", "quadrupole_coupling_size_MHz": 17.4, "highest_NQR_line_MHz": 5.13}}}, "ground_state": {"method": "r²SCAN", "program": "dft", "energy_above_hull_meV_per_atom": 84, "magnetic_order": "none"}, "notes_on_the_results": {"notes": ["At Ru, Zn1 and Zn2, a coarser mesh of k-points may change the gradient by up to a quarter, or by 0.04 × 10²¹ V/m² where it is small.", "Where the asymmetry is near 1, Vzz's sign and axis say little.", "The remaining notes are on the crystal's structure and ground state.", "Started from a learned potential's guess instead, DFT relaxes the crystal into another form, with space group C2/m and 18.62 Å³ per atom, which is 8 meV per atom lower, and which the energy above the hull doesn't count."]}, "run_times": {"this_property": ["r²SCAN single point with electric field gradients, 2 runs (9 atoms): 21 s (1,152 k-points) and 37 s (2,304 k-points) on 16 vCPUs (AMD EPYC)."]}}